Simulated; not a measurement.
{"formula": "MgAu6Zn2", "space_group": "P-3m1", "property": "band gap", "method": {"name": "HSE06, without phonons or spin–orbit coupling", "program": "dft", "known_error": "In our tests HSE06 closed several narrow gaps, of up to 0.3 eV, and an optical one of 0.75 eV. A zero can also be false where the real crystal has a lower symmetry."}, "values": {"band_gap_eV": 0.0, "band_gap_with_spin_orbit_eV": null}, "structure": {"cell": {"a": 4.544, "c": 8.403}, "sites": [["Mg", "1a", 0, 0, 0], ["Au", "2c", 0, 0, 0.3174], ["Au", "2d", "1/3", "2/3", 0.1021], ["Au", "2d", "1/3", "2/3", 0.4476], ["Zn", "2d", "1/3", "2/3", 0.7744]], "relaxed_in": "r²SCAN", "starting_structure": "a calculated one from the Alexandria database"}, "ground_state": {"method": "r²SCAN", "program": "dft", "energy_above_hull_meV_per_atom": 59, "band_gap_eV": 0.0, "band_gap_with_spin_orbit_eV": 0.0, "magnetic_order": "none"}, "notes_on_the_results": {"notes": ["HSE06 with spin–orbit coupling wasn't run, since so plain a metal would have no gap with it either."]}, "run_times": {"this_property": ["HSE06 single point with band energies (9 atoms, 144 k-points, bands at 6 k-points): 26 s on 16 vCPUs (AMD EPYC)."]}}